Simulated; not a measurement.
{"formula": "KCuPu2Te4", "space_group": "Cmcm", "property": "magnetic ground state among collinear orders", "method": {"name": "r²SCAN+rVV10", "program": "dft", "known_error": "On compounds of Ce, Yb and the actinides in our tests, it told rightly whether a magnet has a net moment or is an antiferromagnet in 29 of 41, and gave moments to 30 of 43 that have no magnetic order."}, "notes": ["The moments are spins alone, and a site's is that within a sphere whose radius is about 0.4 of its atom's shortest bond.", "A label such as Te2 counts that element's sites, in the structure's order.", "The values with spin–orbit coupling rest on a further run, with no atom moved and the spins started along c. All the others leave it out. A small change in an actinide's spin doesn't show that the coupling matters little.", "A partly filled 5f shell has several states in r²SCAN, and a calculation can end in one that is up to 0.1 eV per atom above the lowest, with another gap and another ranking of the magnetic orders.", "The moments on plutonium are the spins alone, without the orbital moment, which opposes the spin and is usually as large or larger. The real moments on plutonium, and their order, may be quite different, or they may vanish. With five 5f electrons plutonium's real moment is about 1 μB at most, and with six it is zero, so a larger spin here doesn't mean a larger real moment."], "caution": "Some of these results are doubtful; see the notes after them.", "structure": {"cell": {"a": 4.406, "b": 15.311, "c": 15.277}, "sites": [["K", "4c", 0, 0.1116, 0.25], ["Cu", "4c", 0, 0.8433, 0.25], ["Pu", "8f", 0, 0.3658, 0.0625], ["Te", "4a", 0, 0, 0], ["Te", "4c", 0, 0.4384, 0.25], ["Te", "8f", 0, 0.2659, 0.6174]], "relaxed_in": "r²SCAN+rVV10", "starting_structure": "a calculated one from the Alexandria database"}, "values": {"magnetic_order": "antiferromagnetic", "kind_of_order_is_decided_in_this_method": false, "net_moment_μB_per_formula_unit": 0.0, "site_moments_μB": {"Cu": [0.03, -0.03], "Pu": [4.96, -4.96], "Te2": [0.05, -0.05]}, "with_spin_orbit": {"sizes_of_spin_moments_μB": {"Pu": 4.78}}, "without_it_on_the_same_k_points": {"sizes_of_spin_moments_μB": {"Pu": 4.96}}, "list_of_orders": [{"order": "the ground state's order (spins opposed in none of the Pu–Pu pairs at 4.41 Å, all at 4.53 Å, all at 4.59 Å, none at 5.73 Å and all at 6.32 Å)", "energy_meV_per_magnetic_atom": -4.0}, {"order": "spins opposed in none of the Pu–Pu pairs at 4.41 Å, none at 4.53 Å, all at 4.59 Å, none at 5.73 Å and none at 6.32 Å", "energy_meV_per_magnetic_atom": -1.9}, {"order": "spins opposed in none of the Pu–Pu pairs at 4.41 Å, all at 4.53 Å, none at 4.59 Å, none at 5.73 Å and all at 6.32 Å", "energy_meV_per_magnetic_atom": -1.5}, {"order": "spins opposed in none of the Pu–Pu pairs at 4.41 Å, all at 4.53 Å, all at 4.59 Å, all at 5.73 Å and all at 6.32 Å", "energy_meV_per_magnetic_atom": -0.6}, {"order": "parallel spins", "energy_meV_per_magnetic_atom": 0}]}, "ground_state": {"method": "r²SCAN+rVV10", "program": "dft", "energy_above_hull_meV_per_atom": 9}, "notes_on_the_results": {"notes": ["By their coarse meshes of k-points, the list's energies can be several meV off.", "The magnetic order is undecided, since the lowest states are too close to rank with confidence. One of them has a net moment of 5.0 μB per formula unit, and the values are for another. Spins are parallel out to 4.41 Å, and opposed in all of the Pu–Pu pairs at 4.53 Å and in all at 4.59 Å. The spins form alternating (010) layers, 3.5 to 4.1 Å apart. The pairs that Te bridges at over 140° are Pu–Te–Pu at 6.32 Å (180°), all opposed.", "This is the lowest state found from 13 collinear starts. The list's distances and energies, per Pu, are from rougher runs with fewer k-points, on the structure relaxed from parallel spins. With the full k-points, and relaxed only where that promised a gain, this state lies 4.3 meV per Pu below parallel spins. Relaxing this order promised next to no gain, so its structure is the one to which the parallel start relaxed. The list leaves out further states, from +0.4 up. In the list, the state at 0 is a metal.", "In r²SCAN+rVV10, a gap as narrow as this crystal's is often half the real one, or less."]}}